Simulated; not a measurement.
{"formula": "Y2SnAs", "space_group": "Cmcm", "property": "orbital make-up of the electronic states", "method": {"name": "r²SCAN+rVV10, with Löwdin's projections of the states", "program": "our DFT code", "known_error": "In our tests on 61 crystals, our DFT code and VASP agreed within 0.05 eV on a centre and 1 point on a share nine times in ten, but another choice of orbitals often changes a share by 10 to 60% of itself, and typically moves a centre by 0.1 eV, or by 0.3 for an early metal's d and 0.7 for a metal's p."}, "notes": ["Our DFT code projects the states on free atoms' orbitals, made orthogonal by Löwdin's method, and our own script averages over energy, so counts and shares are approximate.", "A shell's centre is the mean energy of the middle 80% of its filled states, over all its element's atoms, and its marks are the means around their 10% and 90% points. Its count includes its share of the bonds, so a formally empty shell has one too.", "Energies are from the Fermi level, and states are counted down to −17 eV. A shell may have gaps between its marks, so its centre is a mean and needn't be a level. Weight in a distant band can pull a mark far out, and the centre too.", "Densities of states are of both spins, and are converged to about 5%, except beside narrow peaks and in dips. Those at the Fermi level are averaged over about 0.1 eV, so beside a steep edge they take in its tail.", "The rest of the states lies in shells that aren't named, such as most elements' outer s, or in no orbital, as between the atoms. Most metals' empty p shells aren't projected on, so their neighbours' counts and shares take in part of that weight.", "The d shell of Y is wide enough to take in part of the neighbours' states, so its weight in the filled states and at the Fermi level can be too high.", "These states are calculated without spin–orbit coupling, which would split Sn 5p."], "values": {"filled_shells": {"Y 4d": {"electrons_per_atom": 2.0, "centre_eV": null, "lower_mark_eV": null, "upper_mark_eV": -0.4}, "Sn 5s": {"electrons_per_atom": 1.3, "centre_eV": -7.66, "lower_mark_eV": -9.4, "upper_mark_eV": -4.8}, "Sn 5p": {"electrons_per_atom": 2.9, "centre_eV": -2.45, "lower_mark_eV": -5.3, "upper_mark_eV": -0.9}, "As 4s": {"electrons_per_atom": 1.5, "centre_eV": -10.65, "lower_mark_eV": -11.0, "upper_mark_eV": -10.3}, "As 4p": {"electrons_per_atom": 4.0, "centre_eV": -2.59, "lower_mark_eV": -3.8, "upper_mark_eV": -1.7}}, "states_at_the_fermi_level_per_eV_per_atom": 0.35, "mean_states_per_eV_per_atom_in_ranges_from_the_fermi_level": {"−1.5 to 0 eV": 0.32, "−0.3 to 0 eV": 0.39, "0 to 0.3 eV": 0.29, "0 to 1.5 eV": 0.38}, "shares_at_the_fermi_level_percent": {"Y 4d": 70, "Sn 5p": 24, "As 4p": 3, "the rest": 3}, "states_at_the_fermi_level_per_eV_per_atom_of_its_element": {"Y 4d": 0.49, "Sn 5s": 0.005, "Sn 5p": 0.33, "As 4s": 0.0, "As 4p": 0.044}}, "structure": {"cell": {"a": 4.309, "b": 23.023, "c": 4.191}, "sites": [["Y", "4c", 0, 0.0677, 0.25], ["Y", "4c", 0, 0.3115, 0.25], ["Sn", "4c", 0, 0.4532, 0.25], ["As", "4c", 0, 0.1887, 0.25]], "relaxed_in": "r²SCAN+rVV10", "starting_structure": "a calculated one from the Alexandria database"}, "ground_state": {"method": "r²SCAN+rVV10", "program": "our DFT code", "energy_above_hull_meV_per_atom": 32, "magnetic_order": "none"}, "notes_on_the_results": {"notes": ["Part of Y 4d lies far down, among the s bands, which pull its lower mark down to −7.5 eV, and can pull its centre too, which comes out at −2.39 eV, so neither is given as a value.", "Within 1.5 eV of the Fermi level the density of states, per eV and atom and averaged over about 0.1 eV, is highest (0.72) at +1.40 eV. Within 1.5 eV of the Fermi level it is lowest (0.18) at −0.95 eV."]}, "run_times": {"this_property": ["Our DFT code, r²SCAN+rVV10 single point with density of states (8 atoms, 9×9×9 k-mesh, 16×16×16 k-mesh for the density of states): 42 s on 16 vCPUs (AMD EPYC)."]}}